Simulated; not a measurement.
{"formula": "ZnCoIrO6", "space_group": "P-31c", "property": "phonon spectrum", "method": {"name": "harmonic phonons by finite displacements in r²SCAN+U", "program": "The DFT code for the forces and phonopy 4.13 for the interpolation, with our own scripts for the force constants and sums", "known_error": "In our tests on crystals that r²SCAN makes magnetic metals, the highest optical frequency at Γ, without any longitudinal shift, was typically 4% from the measured one and at worst 19% (12 crystals), but it gave a stable ferromagnet (hcp Co) a large imaginary mode in two programs."}, "notes": ["The force constants are from frozen waves at 6 distinct wavevectors, on a superlattice that is at least 9 Å across.", "Its magnetic state has less symmetry than its space group, as has any distortion that comes with it, which can split modes, and where it makes two kinds of one named point, the softer is listed.", "The electrons are smeared by 0.15 eV, which weakens any anomaly that comes from the Fermi surface.", "On a superlattice under 10 Å across the displacements may be off by 5% or more, since it has few of the long waves on which they rest.", "The sums over the modes are given whether or not the crystal survives to each temperature, and leave out anharmonicity, thermal expansion, the electrons' part and the spins' part.", "The k-points can move a metal's low modes far: in our tests a denser mesh raised one by half in one metal, and made a large imaginary one real in another.", "The spectrum is that of this magnetic state, and weak moments that the real metal lacks could hide an instability.", "An instability that the Fermi surface causes between the calculated wavevectors could be missed, as could a weak one to a uniform strain.", "The Debye temperature is that of a Debye spectrum with the same mean frequency, and can lie far from the usual one, which rests on the sound waves.", "The dispersion's lines are in the reciprocal axes of the conventional cell, and run from Γ up to the wave that doubles the primitive cell. A point with * is interpolated, which is least sure for the lowest branches, and can make a real mode imaginary. On a superlattice under 10 Å across, a low mode with * can be off by half or more, as one was in our test of HfVGe. The moments make some equivalent directions unlike. Each line is only one of those, and its indices don't say which.", "The values leave out spin–orbit coupling.", "The remaining notes are on the crystal's structure and ground state.", "The magnetic orders were compared without spin–orbit coupling, which is strong on Ir, and can change which is lowest.", "r²SCAN+U can choose the wrong magnetic order, or give one to a crystal that really has none."], "caution": "Some of these results are doubtful; see the notes after them.", "structure": {"cell": {"a": 4.916, "c": 8.726}, "sites": [["Zn", "2b", 0, 0, 0], ["Co", "2c", "1/3", "2/3", 0.25], ["Ir", "2d", "2/3", "1/3", 0.25], ["O", "12i", 0.0038, 0.358, 0.132]], "relaxed_in": "r²SCAN+U (U = 2.3 eV on Co)", "starting_structure": "a calculated one from the Alexandria database"}, "values": {"has_imaginary_modes": false, "highest_frequency_cm-1": 716, "optical_frequencies_at_gamma_cm-1": [72, 78, 125, 135, 141, 145, 145, 163, 171, 210, 218, 239, 251, 263, 271, 309, 310, 315, 323, 323, 332, 364, 365, 384, 384, 385, 418, 488, 498, 504, 506, 524, 529, 531, 531, 538, 543, 544, 550, 552, 567, 576, 584, 602, 616, 630, 643, 661, 668, 683, 716], "frequencies_at_zone_boundary_cm-1": {"A": [49, 49, 51, 51, 84, 84, 142, 142, 155, 155, 161, 161, 214, 214, 253, 253, 262, 262, 313, 313, 317, 317, 318, 318, 376, 376, 376, 376, 404, 404, 493, 493, 503, 503, 530, 530, 532, 532, 537, 537, 553, 553, 555, 555, 580, 580, 621, 621, 633, 633, 651, 651, 706, 706], "M": [89, 95, 101, 107, 120, 133, 136, 137, 151, 155, 164, 166, 191, 193, 240, 249, 249, 268, 288, 300, 301, 306, 309, 330, 335, 363, 365, 369, 407, 410, 495, 508, 515, 520, 522, 524, 524, 539, 539, 542, 542, 562, 580, 588, 590, 600, 602, 635, 637, 647, 661, 671, 679, 688], "L": [94, 97, 97, 99, 123, 124, 138, 142, 154, 154, 168, 178, 181, 186, 251, 251, 260, 261, 286, 290, 306, 306, 320, 321, 350, 352, 359, 364, 406, 406, 494, 495, 510, 511, 520, 523, 529, 530, 534, 538, 549, 557, 575, 583, 589, 608, 618, 622, 628, 634, 660, 675, 687, 691]}, "dispersion_cm-1": {"(ζ, 0, 0)": {"ζ = 0": [0, 0, 0, 72, 78, 125, 135, 141, 145, 145, 163, 171, 210, 218, 239, 251, 263, 271, 309, 310, 315, 323, 323, 332, 364, 365, 384, 384, 385, 418, 488, 498, 504, 506, 524, 529, 531, 531, 538, 543, 544, 550, 552, 567, 576, 584, 602, 616, 630, 643, 661, 668, 683, 716], "ζ = 1/4*": [54, 61, 90, 97, 100, 113, 135, 144, 150, 154, 161, 165, 196, 203, 246, 254, 264, 270, 290, 300, 306, 312, 328, 334, 353, 359, 361, 376, 401, 411, 491, 503, 507, 512, 516, 524, 526, 532, 535, 540, 543, 554, 571, 581, 586, 593, 607, 625, 635, 640, 654, 665, 679, 710], "ζ = 1/2": [90, 95, 97, 107, 115, 131, 136, 143, 148, 156, 168, 171, 184, 195, 246, 252, 255, 270, 286, 290, 291, 312, 319, 334, 336, 356, 363, 364, 404, 406, 495, 500, 513, 515, 517, 524, 525, 530, 531, 537, 546, 563, 581, 583, 594, 600, 603, 635, 635, 639, 647, 678, 683, 695]}, "(ζ, ζ, 0)": {"ζ = 0": [0, 0, 0, 72, 78, 125, 135, 141, 145, 145, 163, 171, 210, 218, 239, 251, 263, 271, 309, 310, 315, 323, 323, 332, 364, 365, 384, 384, 385, 418, 488, 498, 504, 506, 524, 529, 531, 531, 538, 543, 544, 550, 552, 567, 576, 584, 602, 616, 630, 643, 661, 668, 683, 716], "ζ = 1/3*": [105, 106, 112, 119, 121, 132, 135, 145, 145, 154, 163, 164, 183, 194, 230, 232, 242, 253, 302, 306, 308, 318, 322, 329, 342, 347, 359, 361, 400, 408, 490, 497, 509, 520, 521, 521, 531, 535, 539, 541, 555, 555, 582, 584, 588, 604, 612, 623, 633, 640, 658, 678, 683, 689], "ζ = 1/2": [90, 95, 97, 107, 115, 131, 136, 143, 148, 156, 168, 171, 184, 195, 246, 252, 255, 270, 286, 290, 291, 312, 319, 334, 336, 356, 363, 364, 404, 406, 495, 500, 513, 515, 517, 524, 525, 530, 531, 537, 546, 563, 581, 583, 594, 600, 603, 635, 635, 639, 647, 678, 683, 695]}, "(0, 0, ζ)": {"ζ = 0": [0, 0, 0, 72, 78, 125, 135, 141, 145, 145, 163, 171, 210, 218, 239, 251, 263, 271, 309, 310, 315, 323, 323, 332, 364, 365, 384, 384, 385, 418, 488, 498, 504, 506, 524, 529, 531, 531, 538, 543, 544, 550, 552, 567, 576, 584, 602, 616, 630, 643, 661, 668, 683, 716], "ζ = 1/4*": [26, 26, 45, 66, 70, 112, 138, 143, 149, 149, 161, 168, 211, 217, 243, 254, 261, 269, 311, 311, 315, 320, 320, 327, 368, 369, 382, 383, 391, 414, 489, 497, 504, 505, 525, 530, 530, 535, 537, 540, 547, 551, 553, 562, 577, 582, 608, 622, 633, 637, 656, 658, 694, 713], "ζ = 1/2": [49, 49, 51, 51, 84, 84, 142, 142, 155, 155, 161, 161, 214, 214, 253, 253, 262, 262, 313, 313, 317, 317, 318, 318, 376, 376, 376, 376, 404, 404, 493, 493, 503, 503, 530, 530, 532, 532, 537, 537, 553, 553, 555, 555, 580, 580, 621, 621, 633, 633, 651, 651, 706, 706]}}, "density_of_states": {"bin_width_cm-1": 40, "percent_of_modes": [0, 2, 7, 10, 6, 2, 6, 8, 7, 5, 3, 0, 8, 14, 7, 7, 5, 3]}, "mean_frequency_cm-1": 386, "mean_frequency_by_element_cm-1": {"Zn": 146, "Co": 318, "Ir": 195, "O": 470}, "debye_temperature_of_the_mean_frequency_K": 741, "widest_gap_cm-1": 60, "branch_groups": [{"branches": 14, "range_cm-1": [0, 218], "kinetic_energy_percent": {"Zn": 41, "Ir": 31, "O": 15, "Co": 12}}, {"branches": 4, "range_cm-1": [228, 275], "kinetic_energy_percent": {"O": 54, "Co": 31, "Ir": 11}}, {"branches": 12, "range_cm-1": [283, 418], "kinetic_energy_percent": {"O": 82, "Co": 12}}, {"branches": 24, "range_cm-1": [478, 716], "kinetic_energy_percent": {"O": 91}}], "zero_point_energy_meV_per_atom": 71.9, "vibrational_free_energy_meV_per_atom": {"50 K": 72, "100 K": 70, "200 K": 63, "298 K": 48, "600 K": -31, "1000 K": -192}, "vibrational_entropy_J_per_K_mol_atoms": {"50 K": 1.0, "100 K": 4.0, "200 K": 11.0, "298 K": 17.5, "600 K": 32.2, "1000 K": 44.2}, "isochoric_heat_capacity_J_per_K_mol_atoms": {"50 K": 2.4, "100 K": 6.7, "200 K": 14.0, "298 K": 18.3, "600 K": 22.9, "1000 K": 24.2}, "isochoric_specific_heat_at_298_K_J_per_g_K": 0.4, "mean_on_site_force_constant_N_per_m": {"Zn": 89, "Co": 430, "Ir": 694, "O": 230}, "rms_displacement_along_one_axis_at_298_K_Å": {"Zn": 0.083, "Co": 0.061, "Ir": 0.057, "O": 0.075}, "rms_displacement_along_one_axis_at_0_K_Å": {"Zn": 0.044, "Co": 0.035, "Ir": 0.026, "O": 0.052}, "rms_displacement_by_axis_at_298_K_Å": {"Zn": {"c": 0.086, "perpendicular to c": 0.082}, "Co": {"c": 0.066, "perpendicular to c": 0.059}, "Ir": {"c": 0.061, "perpendicular to c": 0.055}, "O": {"c": 0.079, "perpendicular to c": 0.073}}}, "ground_state": {"method": "r²SCAN+U", "program": "dft", "energy_above_hull_meV_per_atom": 133, "magnetic_order": "antiferromagnetic"}, "notes_on_the_results": {"notes": ["The zone's boundary is listed only where a wave doubles the cell. The softest mode there has 50% of its kinetic energy on Ir, 23% on O, 16% on Co and 11% on Zn, and moves the atoms mostly perpendicular to c.", "It's calculated as a metal, without LO–TO splitting, so if the real crystal has a gap, the top of each band of modes may be too low.", "The forces are those of its calculated antiferromagnetic order at 0 K.", "The remaining notes are on the crystal's structure and ground state.", "In its magnetic order, a distortion strains the crystal by up to 0.3% and shifts atoms by up to 0.02 Å, which is averaged out in the structure that is given.", "The crystal comes out as a metal with its U, which suits insulators: a U favours moments, and an order of charges or orbitals that would open a gap can be missed."]}, "run_times": {"this_property": ["r²SCAN+U single point, 134 runs (spin-polarised): from 29 s (36 atoms, 128 k-points) to 11 min (72 atoms, 64 k-points) on 16 vCPUs, summing to 8.4 h.", "phonopy, phonon spectrum and thermal properties from given force constants (18 atoms): 3 s on 4 vCPUs (AMD EPYC).", "phonopy, phonon density of states from given force constants (18 atoms): 3 s on 4 vCPUs (AMD EPYC).", "phonopy, phonon dispersion from given force constants (18 atoms): 2 s on 4 vCPUs (AMD EPYC).", "Together these used 135 vCPU-hours."]}}